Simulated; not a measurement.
{"formula": "N2H9InP2O8", "space_group": "Fdd2", "property": "vacancy", "of": {"defect": "O vacancy", "charge": 0}, "method": {"name": "r²SCAN supercell, relaxed in a fixed cell", "program": "dft", "known_error": "In 25 pure metals the vacancy's energy was 0.3 eV from the measured one on average and up to 1.1 eV off, and O's in twelve oxides 0.8 eV and up to 1.9; no alloy or metallic compound was checked, and of magnetic compounds only two oxides, whose O vacancies were 0.3 and 0.9 eV too high."}, "notes": ["Only the neutral defect was calculated, though in a crystal with a gap a charged one may cost less.", "An element's sites are numbered in the order in which the structure lists them.", "The remaining notes are on the crystal's structure and ground state.", "The gap in r²SCAN is typically 20 to 30% too narrow, by our tests."], "values": {"formation_energy_with_its_atom_put_in_its_element_eV": null, "element_as": null, "change_of_net_moment_muB": null}, "structure": {"cell": {"a": 9.055, "b": 17.662, "c": 9.842}, "sites": [["N", "16b", 0.0759, 0.101, 0], ["H", "8a", 0, 0, 0.7196], ["H", "16b", 0.0233, 0.3743, 0.5242], ["H", "16b", 0.0739, 0.0763, 0.905], ["H", "16b", 0.1606, 0.1395, -0.0059], ["H", "16b", 0.1474, 0.3107, 0.3232], ["In", "8a", 0, 0, 0.3567], ["P", "16b", 0.0339, 0.2989, 0.8758], ["O", "16b", 0.019, 0.1218, 0.3393], ["O", "16b", 0.0775, 0.2522, 0.751], ["O", "16b", 0.0806, 0.0538, 0.7248], ["O", "16b", 0.0905, 0.247, 0.4444]], "relaxed_in": "r²SCAN", "starting_structure": "a calculated one from the Materials Project"}, "ground_state": {"method": "r²SCAN", "program": "dft", "energy_above_hull_meV_per_atom": 0, "magnetic_order": "none"}, "notes_on_the_results": {"notes": ["Its energy isn't settled. Of the 70 atoms over 5.0 Å away, it moves 1 by more than the 0.5 Å that is allowed. The largest such move is H's 0.76 Å, so the supercell may be too small for it, or the crystal unstable. In a supercell of 132 atoms that repeats every 9.8 Å, the calculation gave 3.48 eV for the vacancy on O3, against O₂ molecules. The vacancy is set against the supercell relaxed without it, which lies 0.10 eV under the undistorted crystal. A lone vacancy's energy in this crystal may be very different, so nothing here counts as a value. A learned potential (PET-OMat) gave DFT its first guess."]}, "run_times": {"this_property": ["The learned potential PET-OMat, relaxations of a supercell with a vacancy (131 atoms, 4 defect positions): 13 min on 16 vCPUs (AMD EPYC).", "r²SCAN relaxation in a fixed cell, 9 runs (9 k-points): from 46 s to 75 s (both of those: 131 atoms, 8 steps) on 16 vCPUs, summing to 8.7 min.", "r²SCAN single point, 22 runs: from 22 s (131 atoms, 12 k-points) to 52 s (131 atoms, 9 k-points, spin-polarised) on 16 vCPUs, summing to 14 min.", "r²SCAN single point, 2 runs (44 atoms): 17 s (3×3×3 k-mesh) and 39 s (36 k-points) on 4 vCPUs.", "Together these used 9.6 vCPU-hours.", "Its runs, timed or not, include those on the perfect crystal, but not any shared ones behind its element's energy."]}}